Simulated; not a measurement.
{"formula": "Cs2TlRuCl6", "space_group": "Fm-3m", "property": "magnetic ground state among collinear orders", "method": {"name": "r²SCAN+rVV10", "program": "dft", "known_error": "On insulators without a U in our tests, it told rightly whether a magnet has a net moment or is an antiferromagnet in 124 of 135, missed measured ordered moments by 0.4 μB on average, and gave an order to 9 of 22 that really have none. Its competing phases and elements may have used any of our builds. Put on one zero, their energies agreed within 0.13 meV per atom in nine of ten, but about one magnetic run in fifty ended in another state."}, "notes": ["The moments are spins alone, and a site's is that within a sphere whose radius is about 0.4 of its atom's shortest bond. That holds only a third to three quarters of a 4d or 5d ion's spin.", "The values with spin–orbit coupling rest on a further run, with no atom moved and the spins started along c. All the others leave it out.", "Without a U, the gap in r²SCAN+rVV10 of a compound with moments on an open d shell can be several times too narrow.", "The magnetic orders were compared without spin–orbit coupling, which is strong on Ru, and can change which is lowest."], "caution": "Some of these results are doubtful; see the notes after them.", "structure": {"cell": {"a": 10.641}, "sites": [["Cs", "8c", 0.25, 0.25, 0.25], ["Tl", "4a", 0, 0, 0], ["Ru", "4b", 0.5, 0.5, 0.5], ["Cl", "24e", 0.2773, 0, 0]], "relaxed_in": "r²SCAN+rVV10", "starting_structure": "a calculated one from the Open Quantum Materials Database"}, "values": {"magnetic_order": "ferromagnetic", "kind_of_order_is_decided_in_this_method": false, "net_moment_μB_per_formula_unit": 1.0, "magnetisation_T": 0.039, "site_moments_μB": {"Ru": 0.75}, "with_spin_orbit": {"sizes_of_spin_moments_μB": {"Ru": 0.74}, "net_spin_moment_μB_per_formula_unit": 0.99}, "without_it_on_the_same_k_points": {"sizes_of_spin_moments_μB": {"Ru": 0.75}, "net_spin_moment_μB_per_formula_unit": 1.0}, "list_of_orders": [{"order": "spins opposed in half of the Ru–Ru pairs at 7.52 Å", "energy_meV_per_magnetic_atom": -0.5}, {"order": "parallel spins", "energy_meV_per_magnetic_atom": 0}, {"order": "spins opposed in 2/3 of the Ru–Ru pairs at 7.52 Å", "energy_meV_per_magnetic_atom": 0.3}, {"order": "no moments", "energy_meV_per_magnetic_atom": 347}]}, "ground_state": {"method": "r²SCAN+rVV10", "program": "dft", "energy_above_hull_meV_per_atom": 18}, "notes_on_the_results": {"notes": ["By their coarse meshes of k-points, the list's energies can be several meV off.", "The crystal's relaxation began in space group R-3 with 10 atoms in the primitive cell, and ended within 0.03 Å of the higher symmetry of space group Fm-3m.", "The magnetic order is undecided, since the lowest states are too close to rank with confidence. One of them has opposed spins and no net moment, and the values are for another. The spins lie 7.5 Å or more apart and hardly couple, so they would be paramagnetic at all but the lowest temperatures.", "No state is clearly lower than this one, of those found from six collinear starts. The list's distances and energies, per Ru, are from rougher runs with fewer k-points, on the structure relaxed from parallel spins. With the two compared states relaxed and with the full k-points, the best other state lies 0.1 meV per Ru lower. That is so slight that parallel spins are shown by convention. In the rougher runs, an opposed order at +0.3 meV per Ru has a gap in r²SCAN+rVV10 that is 0.08 eV wider than parallel spins'. In the list, the state at +347 is a metal."]}}